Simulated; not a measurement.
{"formula": "C6H15N3O7", "space_group": "P2_1", "property": "orbital make-up of the electronic states", "method": {"name": "r²SCAN+rVV10, with Löwdin's projections of the states", "program": "our DFT code", "known_error": "In our tests on 61 crystals, our DFT code and VASP agreed within 0.05 eV on a centre and 1 point on a share nine times in ten, but another choice of orbitals often changes a share by 10 to 60% of itself, and typically moves a centre by 0.1 eV, or by 0.3 for an early metal's d and 0.7 for a metal's p."}, "notes": ["Our DFT code projects the states on free atoms' orbitals, made orthogonal by Löwdin's method, and our own script averages over energy, so counts and shares are approximate.", "A shell's centre is the mean energy of the middle 80% of its filled states, over all its element's atoms, and its marks are the means around their 10% and 90% points. Its count includes its share of the bonds, so a formally empty shell has one too.", "Energies are from the valence-band top, and states are counted down to −12 eV. A shell may have gaps between its marks, so its centre is a mean and needn't be a level. Weight in a distant band can pull a mark far out, and the centre too.", "The shares of the highest filled and the lowest empty state are means over any states that are degenerate with them. Those within 0.3 eV can differ, since a flatter band nearby can outweigh that state.", "The rest of the states lies in shells that aren't named, such as most elements' outer s, or in no orbital, as between the atoms.", "The remaining notes are on the crystal's structure and ground state.", "In a crystal of molecules, the gap in r²SCAN+rVV10 was typically 35 to 45% narrower than by G₀W₀ in our tests."], "caution": "Some of these results are doubtful; see the notes after them.", "structure": {"cell": {"a": 7.532, "b": 5.407, "c": 12.635, "beta": 94.31}, "sites": [["C", "2a", 0.054, 0, 0.3978], ["C", "2a", 0.2188, 0.9578, 0.8702], ["C", "2a", 0.2388, 0.2386, 0.8625], ["C", "2a", 0.2478, 0.0515, 0.4342], ["C", "2a", 0.297, 0.9163, 0.5374], ["C", "2a", 0.4347, 0.307, 0.8792], ["H", "2a", 0.0324, 0.5465, 0.5397], ["H", "2a", 0.0048, 0.3333, 0.932], ["H", "2a", 0.0126, 0.1094, 0.3276], ["H", "2a", 0.0348, 0.8046, 0.3783], ["H", "2a", 0.1623, 0.5533, 0.9463], ["H", "2a", 0.1747, 0.2914, 0.0195], ["H", "2a", 0.1831, 0.3041, 0.7855], ["H", "2a", 0.263, 0.9419, 0.6944], ["H", "2a", 0.2712, 0.2485, 0.4462], ["H", "2a", 0.3224, 0.0438, 0.2797], ["H", "2a", 0.3595, 0.7752, 0.3439], ["H", "2a", 0.4521, 0.5063, 0.8716], ["H", "2a", 0.4912, 0.2478, 0.9573], ["H", "2a", 0.4925, 0.0267, 0.3726], ["H", "2a", 0.5075, 0.2153, 0.8193], ["O", "2a", 0.1514, 0.6296, 0.1761], ["O", "2a", 0.188, 0.868, 0.9579], ["O", "2a", 0.2227, 0.24, 0.1668], ["O", "2a", 0.2454, 0.8296, 0.7888], ["O", "2a", 0.2582, 0.0431, 0.6195], ["O", "2a", 0.3359, 0.4667, 0.2963], ["O", "2a", 0.3577, 0.7054, 0.5374], ["N", "2a", 0.1391, 0.3614, 0.9447], ["N", "2a", 0.2351, 0.4478, 0.2127], ["N", "2a", 0.3646, 0.9661, 0.352]], "relaxed_in": "r²SCAN+rVV10", "starting_structure": "a measured one from the Crystallography Open Database"}, "values": {"filled_shells": {"C 2p": {"electrons_per_atom": 2.6, "centre_eV": -4.66, "lower_mark_eV": -8.7, "upper_mark_eV": -2.3}, "H 1s": {"electrons_per_atom": 0.6, "centre_eV": -5.59, "lower_mark_eV": -10.0, "upper_mark_eV": -2.7}, "O 2p": {"electrons_per_atom": 4.6, "centre_eV": -2.88, "lower_mark_eV": -7.8, "upper_mark_eV": -0.3}, "N 2p": {"electrons_per_atom": 3.2, "centre_eV": -7.01, "lower_mark_eV": -8.7, "upper_mark_eV": -3.9}}, "shares_within_0.3_eV_of_the_valence_band_top_percent": {"O 2p": 88, "C 2p": 6, "N 2p": 3, "H 1s": 1, "the rest": 2}, "shares_within_0.3_eV_of_the_conduction_band_bottom_percent": {"O 2p": 56, "N 2p": 38, "H 1s": 1, "C 2p": 1, "the rest": 4}, "shares_of_the_highest_filled_state_percent": {"O 2p": 97, "N 2p": 1, "the rest": 1}, "shares_of_the_lowest_empty_state_percent": {"O 2p": 54, "N 2p": 37, "H 1s": 2, "C 2p": 1, "the rest": 5}}, "ground_state": {"method": "r²SCAN+rVV10", "program": "our DFT code", "energy_above_hull_meV_per_atom": 240, "magnetic_order": "none"}, "notes_on_the_results": {"notes": ["What a shell has below the lowest energy that is counted, as in the 2s bands of N, O and F, is left out, so its count can be short. That limit may run through a band here, so the marks and centres of H 1s may depend on it.", "The remaining notes are on the crystal's structure and ground state.", "Its volume ends 6% smaller than in the measured structure from which it began. The calculation leaves out thermal and zero-point expansion."]}, "run_times": {"this_property": ["Our DFT code, r²SCAN+rVV10 single point with density of states (62 atoms, 60 k-points, 400-point k-mesh for the density of states): 2.0 min on 16 vCPUs (AMD EPYC)."]}}